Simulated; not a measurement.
{"formula": "Fe3Zn2", "space_group": "P-1", "property": "orbital make-up of the electronic states", "method": {"name": "r²SCAN, with Löwdin's projections of the states", "program": "our DFT code", "known_error": "In our tests on 61 crystals, our DFT code and VASP agreed within 0.05 eV on a centre and 1 point on a share nine times in ten, but another choice of orbitals often changes a share by 10 to 60% of itself, and typically moves a centre by 0.1 eV, or by 0.3 for an early metal's d and 0.7 for a metal's p."}, "notes": ["Our DFT code projects the states on free atoms' orbitals, made orthogonal by Löwdin's method, and our own script averages over energy, so counts and shares are approximate.", "A shell's centre is the mean energy of the middle 80% of its filled states, over all its element's atoms, and its marks are the means around their 10% and 90% points. Its count includes its share of the bonds, so a formally empty shell has one too.", "In our tests against measurement (in arXiv:1505.05245 and arXiv:2007.11150), r²SCAN put the d states of Zn and Cd 1.6 to 3.2 eV too high.", "Energies are from the Fermi level, and states are counted down to −12 eV, or −17 for Zn 3d. A shell may have gaps between its marks, so its centre is a mean and needn't be a level. Weight in a distant band can pull a mark far out, and the centre too.", "Densities of states are of both spins, and are converged to about 5%, except beside narrow peaks and in dips. Those at the Fermi level are averaged over about 0.1 eV, so beside a steep edge they take in its tail.", "The rest of the states lies in shells that aren't named, such as most elements' outer s, or in no orbital, as between the atoms. Most metals' empty p shells aren't projected on, so their neighbours' counts and shares take in part of that weight.", "The remaining notes are on the crystal's structure and ground state.", "r²SCAN puts the magnetic metals Cr, Fe and Co too low in energy beside many of their compounds, so one that has been made can seem unstable, most of all where that element is among its competing phases.", "r²SCAN can give a metal moments that are too large, or that the real one lacks, and can choose the wrong order."], "structure": {"cell": {"a": 4.841, "b": 4.907, "c": 5.77, "alpha": 72.87, "beta": 72.57, "gamma": 84.54}, "sites": [["Fe", "2i", 0.0885, 0.2082, 0.0499], ["Fe", "2i", 0.3006, 0.5868, 0.1416], ["Fe", "2i", 0.3045, 0.5885, 0.6651], ["Zn", "2i", 0.0972, 0.2024, 0.5505], ["Zn", "2i", 0.4993, 0.0104, 0.7551]], "relaxed_in": "r²SCAN", "starting_structure": "a calculated one from the Alexandria database"}, "values": {"filled_shells": {"Fe 3d": {"electrons_per_atom": 6.8, "centre_eV": -2.56, "lower_mark_eV": -4.5, "upper_mark_eV": -0.8}, "Zn 3d": {"electrons_per_atom": 10.0, "centre_eV": -7.59, "lower_mark_eV": -8.1, "upper_mark_eV": -7.0}}, "states_at_the_fermi_level_per_eV_per_atom": 0.43, "mean_states_per_eV_per_atom_in_ranges_from_the_fermi_level": {"−1.5 to 0 eV": 0.84, "−0.3 to 0 eV": 0.52, "0 to 0.3 eV": 0.46, "0 to 1.5 eV": 0.51}, "shares_at_the_fermi_level_percent": {"Fe 3d": 68, "Zn 3d": 1, "the rest": 31}, "states_at_the_fermi_level_per_eV_per_atom_of_its_element": {"Fe 3d": 0.49, "Zn 3d": 0.013}}, "ground_state": {"method": "r²SCAN", "program": "our DFT code", "energy_above_hull_meV_per_atom": 43, "magnetic_order": "ferromagnetic"}, "notes_on_the_results": {"notes": ["Within 1.5 eV of the Fermi level the density of states, per eV and atom and averaged over about 0.1 eV, is highest (1.27) at −1.35 eV. Within 1.5 eV of the Fermi level it is lowest (0.42) at +0.40 eV."]}, "run_times": {"this_property": ["Our DFT code, r²SCAN single point with density of states (10 atoms, 448 k-points, 2,548-point k-mesh for the density of states, spin-polarised): 1.7 min on 16 vCPUs (AMD EPYC)."]}}